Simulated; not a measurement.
{"formula": "Gd2SiO5", "space_group": "C2/c", "property": "Bader charges", "method": {"name": "r²SCAN, with Bader's analysis of the density", "program": "our DFT code", "known_error": "In our tests on over 100 crystals, our DFT code's and VASP's mean charges of an element differed by 0.01 e in the median, and by about 0.3 e at most, in perchlorates, where our DFT code's match a calculation with all the electrons."}, "notes": ["Sites are numbered by element in the order of the structure's list, and are given only where an element's atoms differ by 0.05 e or more.", "A Bader charge is not an oxidation state: in a salt it's usually smaller, and in an alloy it also counts how the atoms share the space.", "Our own script averages the atoms' charges, and gives any maximum of the density on a bond between two like atoms of a non-metal or metalloid to those atoms.", "The remaining notes are on the crystal's structure and ground state.", "The gap in r²SCAN is typically 20 to 30% too narrow, by our tests.", "r²SCAN can choose the wrong magnetic order, or give one to a crystal that really has none."], "structure": {"cell": {"a": 14.57, "b": 6.811, "c": 10.578, "beta": 122.15}, "sites": [["Gd", "8f", 0.0369, 0.246, 0.4641], ["Gd", "8f", 0.1422, 0.1253, 0.8338], ["Si", "8f", 0.1806, 0.4102, 0.3089], ["O", "8f", 0.0181, 0.0947, 0.8978], ["O", "8f", 0.0909, 0.4966, 0.6465], ["O", "8f", 0.1186, 0.2138, 0.3174], ["O", "8f", 0.1987, 0.4367, 0.9388], ["O", "8f", 0.2049, 0.1433, 0.6729]], "relaxed_in": "r²SCAN", "starting_structure": "a calculated one from the Open Quantum Materials Database"}, "values": {"mean_charges_e": {"Gd": 2.21, "Si": 3.31, "O": -1.54}, "charges_of_unlike_sites_e": {"O1": -1.38, "O2": -1.58, "O3": -1.58, "O4": -1.58, "O5": -1.59}, "mean_basin_volumes_Å3": {"Gd": 14.8, "Si": 2.8, "O": 15.7}}, "ground_state": {"method": "r²SCAN", "program": "our DFT code", "energy_above_hull_meV_per_atom": 0, "magnetic_order": "antiferromagnetic"}, "run_times": {"this_property": ["Our DFT code, r²SCAN single point with Bader charges (32 atoms, 100 k-points, spin-polarised): 2.1 min on 16 vCPUs (AMD EPYC)."]}}